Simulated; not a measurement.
{"formula": "Mn2Os(CN)6", "space_group": "P-31m", "property": "lattice thermal conductivity", "of": {"temperature_K": 600}, "method": {"name": "the phonons' Boltzmann equation with three-phonon, four-phonon and isotope scattering but none by spins, and wave-like tunnelling between branches, on forces from r²SCAN", "program": "The DFT code, phono3py 4.13 and FourPhonon 1.3, with our own scripts for the force constants", "known_error": "In our tests near 300 K, some in PBEsol, crystals that were too anharmonic for this method or had imaginary modes came out at 0.3 to 4 times the measured value."}, "notes": ["The crystal is taken as perfectly ordered, and any mixing of its elements on one kind of site, as in a solid solution, would usually lower the conductivity, and greatly if their masses differ widely.", "The forces are those of the antiferromagnetic state that was calculated, at 0 K. Heat that the spins carry is left out, and so is their scattering of phonons. That scattering would lower the lattice's part, above all where the spins are disordered. In our test at 300 K, MnF₂, MnO and MnTe, and NiO and Fe₂O₃ with a U, came out at 0.7 to 1.4 times their measured conductivities, but Cr₂O₃ at 3.4 times.", "Wavevectors q are in the reciprocal axes of the conventional cell.", "The values leave out spin–orbit coupling.", "The remaining notes are on the crystal's structure and ground state.", "r²SCAN can choose the wrong magnetic order, or give one to a crystal that really has none."], "caution": "Some of these results are doubtful; see the notes after them.", "structure": {"cell": {"a": 6.053, "c": 6.707}, "sites": [["Mn", "2c", "1/3", "2/3", 0], ["Os", "1b", 0, 0, 0.5], ["C", "6k", 0.2582, 0, 0.313], ["N", "6k", 0.3916, 0, 0.1856]], "relaxed_in": "r²SCAN", "starting_structure": "a calculated one from the Open Quantum Materials Database"}, "values": {"conductivity_W_per_m_K": null}, "ground_state": {"method": "r²SCAN", "program": "dft", "energy_above_hull_meV_per_atom": 130, "magnetic_order": "antiferromagnetic"}, "notes_on_the_results": {"notes": ["The conductivity isn't settled, since the calculation gives its phonons a mean width of 15.8% of their frequencies, counting none as over 100%, which is too wide for the method, whose limit is 8%. That width may be the method's error, since the crystal has stiff bonds, with phonons up to 2146 cm⁻¹, and where such bonds swing, as in a molecular ion, this method can overstate four-phonon scattering. Without four-phonon scattering, whose calculated rates are unsure once they are so high, the mean width would be 5.6%. The fitted force constants give no imaginary phonon.", "The solution itself came to 1.49 W/(m K), as a mean over directions. That and the figures below may be far off, and count as no values. In our tests, crystals that were too anharmonic mostly came out at 0.4 to 0.9 times their measured conductivities, but CuI at 4 times. The force constants were fitted to the forces in 44 randomly displaced supercells, with Born charges found by perturbation theory with PBEsol+U, on the crystal as relaxed in that, with a U of 3.9 eV on Mn.", "By direction, the solution came to 1.37 W/(m K) in the plane of a and b, and 1.73 along c.", "The heat capacity is 2.45 MJ/(m³ K). In displacements as large as classical thermal motion's, the cubic forces are 21% of the harmonic ones. The strongest bonds set that figure, which says little of a loosely held atom. Over all the modes, most of which carry little heat, the phonons' widths are on average 15.8% of their frequencies, and would be 5.6% without four-phonon scattering. Four-phonon collisions make 42% of the scattering of those that carry the heat.", "Half of the heat is carried by phonons below 46 cm⁻¹, and nine tenths below 134, in a spectrum that reaches 2146 and whose widest gap runs from 595 to 2029. Half is carried by free paths of over 13 nm, in modes that hold 0.50% of the heat capacity. Half is carried by phonons that are faster than 2.9 km/s, and half by those that live longer than 3.1 ps. These medians follow whichever modes still carry the heat, so more scattering can raise them.", "By frequency, in steps of 25 cm⁻¹ from zero, the shares of the heat are 9, 44, 25, 8, 3, 2, 2, 1 and 1%, with 5% above 225. By branch, counted from the lowest at each wavevector, the first 6 carry 28, 32, 23, 2, 2 and 1%, and the other 39 together 11%.", "These are the 8 modes with the largest shares of the heat on this mesh of 567 wavevectors, each with its number of equivalent wavevectors, its frequency, speed and lifetime, and their joint share: branch 3 at q = (1/9, 0, 0), ×6, 35 cm⁻¹, 4.7 km/s, 9.6 ps, 8.2%; branch 2 at q = (1/9, 0, 1/7), ×12, 31 cm⁻¹, 3.6 km/s, 8.1 ps, 7.4%; branch 1 at q = (1/9, 0, 0), ×6, 17 cm⁻¹, 2.4 km/s, 25 ps, 5.5%; branch 2 at q = (1/9, 0, 0), ×6, 27 cm⁻¹, 3.8 km/s, 9.2 ps, 5.0%; branch 3 at q = (1/9, 0, 1/7), ×12, 59 cm⁻¹, 5.1 km/s, 2.7 ps, 4.8%; branch 1 at q = (1/9, 0, 1/7), ×12, 22 cm⁻¹, 2.3 km/s, 8.8 ps, 3.1%; branch 1 at q = (1/9, 1/9, 0), ×6, 32 cm⁻¹, 2.7 km/s, 12 ps, 2.7%; branch 3 at q = (0, 0, 1/7), ×2, 41 cm⁻¹, 5.5 km/s, 4.9 ps, 2.2%. The modes nearest Γ also stand for the longer waves that the mesh misses, so their shares, and those of the lowest frequencies, depend on the mesh. The four-phonon rates are sampled at random, so the lifetime and share of a mode that is scattered mostly that way can be far off.", "It would be 58% higher without four-phonon scattering, the same with one isotope of each element, and the same by relaxation times. Tunnelling between modes gives 37% of it, or 0.55 W/(m K), which is left out of the shares of the heat above. Our own correction for the longest sound waves, which phono3py's mesh samples poorly, gives 10% of the conductivity. In grains of 100 nm, whose walls scatter every phonon, it is 1.34 W/(m K), or 90% as much. That includes 0.55 W/(m K) of tunnelling, which was calculated again with the walls' scattering added to the modes' widths. Of the heat in those grains, tunnelling aside, half is carried below 54 cm⁻¹ and nine tenths below 152, and the lowest three branches carry 81%. With tunnelling, the conductivity within such a grain is 1.21 W/(m K) along a, 1.21 along b and 1.60 along c. Tunnelling isn't calculated again for the mean values without four-phonon scattering and with one isotope of each element, but is held at 0.55 W/(m K).", "By the fitted force constants, the lowest optical mode at Γ is 113 cm⁻¹, moving the atoms mostly perpendicular to c, with 42% of its kinetic energy on Mn, 38% on Os and 18% on N; and the lowest mode of the waves that double the cell, at L, is 57 cm⁻¹, with 61% of its kinetic energy on Os, 17% on Mn and 13% on C. A mode can be low because its atoms are heavy, so these shares needn't show which atom is held most loosely.", "At 600 K its phonons are strongly damped. Heat then also shifts their frequencies, which is left out, and can change the value by a third or more. The widths and the four-phonon share may be too high, and the conductivity too low, since the crystal has stiff bonds, with phonons up to 2146 cm⁻¹, and where such bonds swing, as in a molecular ion, this method can overstate four-phonon scattering.", "A separate calculation of its harmonic spectrum, by frozen waves, found no imaginary mode at its own wavevectors.", "The remaining notes are on the crystal's structure and ground state.", "Without a U, the gap in r²SCAN of a compound with moments on an open d shell can be several times too narrow."]}, "run_times": {"this_property": ["Drawing of randomly displaced supercells: 2 s on 4 vCPUs (AMD EPYC).", "r²SCAN single point, 48 runs (spin-polarised): from 9 s (120 atoms, 2 k-points) to 2.2 min (150 atoms, 6 k-points) on 16 vCPUs, summing to 26 min.", "PBEsol+U single point (30 atoms, 32 k-points, spin-polarised): 21 s on 4 vCPUs (Intel Xeon).", "PBEsol+U single point (30 atoms, 108 k-points, spin-polarised): 13 s on 16 vCPUs (Intel Xeon).", "PBEsol+U relaxation (30 atoms, 32 k-points, spin-polarised, 5 steps): 24 s on 16 vCPUs (Intel Xeon).", "PBEsol+U single point with band energies, 2 runs (30 atoms, 108 k-points, spin-polarised): 24 s (bands at 22 k-points) and 46 s (bands at 38 k-points) on 16 vCPUs (Intel Xeon).", "PBEsol+U DFPT permittivity and Born charges with their ground state (30 atoms, 32 k-points, further k-points of its own for the field's response, spin-polarised): 1.7 min on 16 vCPUs (Intel Xeon).", "phono3py and FourPhonon, phonon Boltzmann transport with three-phonon scattering and randomly sampled four-phonon processes, after a fit of force constants to given forces (15 atoms, 567 three-phonon q-points): 3.6 min on 16 vCPUs (AMD EPYC).", "Together these used 8.9 vCPU-hours."]}}